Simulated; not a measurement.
{"formula": "TiNiSb", "space_group": "F-43m", "property": "relaxed structure and ground state", "method": {"name": "vdW-DF3-opt2", "program": "VASP 6.6.1", "in_general": "The crystal is relaxed with density functional theory in VASP, a plane-wave PAW code, using vdW-DF3-opt2, a nonlocal van der Waals functional, with spin. DFT starts from a learned potential's guess (PET-MAD or PET-OMat) where that lies near the starting structure, and from the starting structure too where the guess goes far. A few collinear magnetic orders are tried wherever a moment survives, and the relaxation keeps the starting symmetry unless such an order lowers it. All this is at 0 K, for perfectly ordered crystals, without zero-point energy, spin–orbit coupling or a Hubbard U. VASP gives the energies, forces and stresses, and our own optimiser moves the atoms and the cell, with the stress corrected for the finite cutoff."}, "values": {"volume_Å3_per_atom": 17.21, "density_g_per_cm3": 7.34, "formation_energy_eV_per_atom": -0.498, "band_gap_eV": 0.0, "magnetic_order": "none"}, "structure": {"cell": {"a": 5.911}, "sites": [["Ti", "4a", 0, 0, 0], ["Ni", "4c", 0.25, 0.25, 0.25], ["Sb", "4b", 0.5, 0.5, 0.5]], "relaxed_in": "vdW-DF3-opt2", "starting_structure": "a measured one from the Crystallography Open Database", "before_relaxation": {"space_group": "F-43m", "cell": {"a": 5.878}, "sites": [["Ti", "4a", 0, 0, 0], ["Ni", "4c", 0.25, 0.25, 0.25], ["Sb", "4b", 0.5, 0.5, 0.5]]}}, "measured": ["Measured at an unlisted temperature: a = 5.878 Å (Acta Physica Polonica, A 44, 147, 1973; COD 1539550). The relaxed volume is 1.7% larger."], "notes_on_the_results": {"notes": ["Relaxed TiNiSb: space group F-43m, 3 atoms in the primitive cell, 17.21 Å³ per atom, 7.34 g/cm³", "Neighbours: Ti has 4 Ni at 2.56 Å and 6 Sb at 2.96 Å. Ni has 4 Sb at 2.56 Å and 4 Ti at 2.56 Å. Sb has 4 Ni at 2.56 Å and 6 Ti at 2.96 Å.", "Formation energy: −0.498 eV per atom, from ω-Ti (space group P6/mmm; vdW-DF3-opt2 puts this form 12 meV per atom lower than hcp Ti), ferromagnetic fcc Ni (space group Fm-3m) and rhombohedral Sb (space group R-3m).", "Magnetism: no moments. No lower state came from starting with parallel or opposed spins.", "Band gap (vdW-DF3-opt2): none, so it is a metal. The density of states at the Fermi level, averaged over about 0.1 eV, is 1.09 per eV per atom."]}, "run_times": {"this_calculation": ["VASP, vdW-DF3-opt2 single point, 12 runs (light settings): from 15 s (3 atoms, 432 k-points) to 2.3 min (6 atoms, 256 k-points, spin-polarised) on 16 vCPUs, summing to 12 min.", "The learned potential PET-OMat, finite-difference Hessian to precondition DFT's relaxation, 2 runs (3 atoms): 7 to 9 s each on 4 vCPUs (AMD EPYC).", "VASP, vdW-DF3-opt2 relaxation, 2 runs (3 atoms): 40 s (7×7×7 k-mesh, 2 steps) and 2.5 min (13×13×13 k-mesh, 5 steps) on 16 vCPUs (Intel Xeon).", "VASP, vdW-DF3-opt2 single point with band energies (3 atoms, 1,024 k-points, bands at 96 k-points): 53 s on 16 vCPUs (AMD EPYC).", "Together these used 4.4 vCPU-hours."]}}